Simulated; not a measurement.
{"formula": "Fr2RbFeF6", "space_group": "Fm-3m", "property": "orbital make-up of the electronic states", "method": {"name": "r²SCAN+U (U = 2.5 eV on Fe), with Löwdin's projections of the states", "program": "our DFT code", "known_error": "In our tests on eleven compounds of Cr to Ni, VASP's U, which acts on other orbitals than our DFT code's, gave the d states 1 to 9 points more of the valence edge, in one made the lowest empty state another band's, and moved the d states' centre up by up to 0.4 eV and the anion's p down by up to 0.6 in the five where those were compared, while another choice of orbitals often changes a share by 10 to 60% of itself."}, "notes": ["Our DFT code projects the states on free atoms' orbitals, made orthogonal by Löwdin's method, and our own script averages over energy, so counts and shares are approximate.", "A shell's centre is the mean energy of the middle 80% of its filled states, over all its element's atoms, and its marks are the means around their 10% and 90% points. Its count includes its share of the bonds, so a formally empty shell has one too.", "What a shell has below the lowest energy that is counted, as in the 2s bands of N, O and F, is left out, so its count can be short.", "Energies are from the valence-band top, and states are counted down to −12 eV, or −17 for Rb 4p. A shell may have gaps between its marks, so its centre is a mean and needn't be a level. Weight in a distant band can pull a mark far out, and the centre too.", "The U lowers the filled states of the shell that it acts on and raises the empty ones, so these figures depend on its size.", "The shares of the highest filled and the lowest empty state are means over any states that are degenerate with them. Those within 0.3 eV can differ, since a flatter band nearby can outweigh that state.", "The rest of the states lies in shells that aren't named, such as most elements' outer s, or in no orbital, as between the atoms. Most metals' empty p shells aren't projected on, so their neighbours' counts and shares take in part of that weight.", "These states are calculated without spin–orbit coupling, which would split Rb 4p.", "The remaining notes are on the crystal's structure and ground state.", "Nearly all the compounds of Fr from which the hull is built are copies of like elements' compounds, so a missing competing phase is likelier than usual.", "In our tests on five chlorides and bromides, the gap in r²SCAN with a U was up to 1.5 eV too narrow. We have tested no fluoride, whose gap may be several eV too narrow.", "r²SCAN+U can choose the wrong magnetic order, or give one to a crystal that really has none."], "caution": "The crystal's structure or ground state is in some doubt; see the notes after the results.", "structure": {"cell": {"a": 9.31}, "sites": [["Fr", "8c", 0.25, 0.25, 0.25], ["Rb", "4a", 0, 0, 0], ["Fe", "4b", 0.5, 0.5, 0.5], ["F", "24e", 0.2905, 0, 0]], "relaxed_in": "r²SCAN+U (U = 2.5 eV on Fe)", "starting_structure": "a guess, made by putting other elements into another crystal's structure, with its cell estimated from like compounds, by learned potentials and a fit to DFT's volumes"}, "values": {"filled_shells": {"Rb 4p": {"electrons_per_atom": 6.0, "centre_eV": -7.89, "lower_mark_eV": -7.9, "upper_mark_eV": -7.1}, "Fe 3d": {"electrons_per_atom": 5.5, "centre_eV": -4.95, "lower_mark_eV": -5.9, "upper_mark_eV": -1.1}, "F 2p": {"electrons_per_atom": 5.8, "centre_eV": -1.84, "lower_mark_eV": -3.6, "upper_mark_eV": -1.0}}, "shares_within_0.3_eV_of_the_valence_band_top_percent": {"F 2p": 72, "Fe 3d": 25, "the rest": 3}, "shares_within_0.3_eV_of_the_conduction_band_bottom_percent": {"Fe 3d": 92, "F 2p": 7, "the rest": 1}, "shares_of_the_highest_filled_state_percent": {"F 2p": 73, "Fe 3d": 24, "the rest": 3}, "shares_of_the_lowest_empty_state_percent": {"Fe 3d": 92, "F 2p": 6, "the rest": 2}, "other_spins_edge_below_the_valence_band_top_eV": 0.98, "other_spins_edge_above_the_conduction_band_bottom_eV": 2.11, "top_and_bottom_have_opposite_spins": true}, "ground_state": {"method": "r²SCAN+U", "program": "our DFT code", "energy_above_hull_meV_per_atom": 0, "magnetic_order": "ferromagnetic", "kind_of_order_is_decided_in_this_method": false}, "notes_on_the_results": {"notes": ["The highest energy at which Rb 4p holds most of the states is −7.80 eV, and the next band begins 1.80 eV above that.", "The remaining notes are on the crystal's structure and ground state.", "The magnetic order is undecided, since the lowest states are too close to rank with confidence.", "The gap depends on the order: in r²SCAN+U and on the same k-points, another state, with opposed spins and no net moment, has a gap that is 0.13 eV wider."]}, "run_times": {"this_property": ["Our DFT code, r²SCAN+U single point with density of states (10 atoms, 5×5×5 k-mesh, 11×11×11 k-mesh for the density of states, spin-polarised): 20 s on 16 vCPUs (Intel Xeon)."]}}